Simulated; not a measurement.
{"material": "amorphous Y₂O₃", "defect": "interstitial Ag", "method": "These results are calculated by density functional theory, in the hybrid HSE06 unless a key names another functional. The film is modelled by 6 periodic cells, with no surface, which were chosen from 12 for a low energy and a wide gap. First the learned potential PET-MAD-S 1.6 quenched them from the melt at about 600 K/ps, with springs to keep hot anions from pairing. r²SCAN then aged each by keeping whichever of over 100 local disturbances lowered it, and r²SCAN+rVV10 relaxed it to zero stress. Plain r²SCAN then relaxed its atoms once more. Each site is a random hollow of a cell. The film only relaxes about the defect, and isn't melted or annealed with it, so an impurity that was there during growth may be bonded otherwise. The search can move the defect by a bond or more, and to another place at each charge. Our plane-wave PAW DFT code relaxed each charge at fixed volume and spin, first in r²SCAN (500 eV) from distorted starts and from the neighbouring charges' structures, and then in HSE06 (450 eV) from the best of those, at the k-point (¼, ¼, ¼), with Γ too for the band edges. Spin–orbit coupling and zero-point motion are left out. Charged cells have Kumagai and Oba's correction, and vertical levels that of Gake et al., both in our own code, with the film's dielectric constants from perturbation theory in r²SCAN, at Γ in one to three of its cells.", "known_error": "In our tests, mostly on vacancies, H and main-group guests in oxides and nitrides, a site's thermodynamic level in HSE06 moved by 0.05 eV in VASP at the same structures (root mean square), by 0.2 in a cell four times as large, and by 0.2 with 60% more starts, which moved a mean of six sites by 0.1. Most hardly moved, and a few by 1 eV or more. Those starts moved HSE06's vertical levels by 0.4 eV, and formation energies in both HSE06 and r²SCAN by 0.2, apart from two sites in Si₃N₄. Where we compared them, HSE06's gaps of such cells lay from about 1.5 eV under measured ones (SiO₂ and AlN) to about 1 over (Nb₂O₅), so whether a level near an edge is in a real film's gap isn't settled.", "check_against_measurements": "In HSE06, eleven vertical levels in amorphous oxides were 0.9 eV from measured absorption, photoemission and detrapping energies (root mean square), which misses our bar of 0.6, though an absorption also has the attraction that these leave out. The error in a change was 1.2 eV, against 2.1 for predicting none. HSE06's thermodynamic levels in two silicate glasses failed against redox potentials in melts: under 80% of pairs were in order, and changes were worse than predicting none. A melt compensates each charge and these cells don't, and the errors follow the defect's charge, by about 1 eV for each unit.", "definitions": "A level is the Fermi level at which two relaxed charges are equal in energy, whatever barrier lies between them. A vertical level keeps the atoms of its first charge, and has no attraction between electron and hole. Each method's edges are its own highest filled and lowest empty levels of the same cell with nothing added. They can be tail states, and they and the film's own traps can lie on the miscoordinated atoms that a fast quench leaves. U is the level at which a charge gains an electron less that at which it loses one. It is given only at sites where every carrier is on or beside the defect, and the spin on the Ag changes in both steps with no bond between anions made or broken, so its mean needn't be the difference of the mean levels. A carrier counts as spread if under about half of it lies in a sphere of 15 atoms' volume. So small a cell can't hold a shallow, hydrogen-like state. A state with no unpaired electron is spin-restricted. Each method has its own state of each charge, which is the lowest that it found, except that one with a spread carrier has to be 0.7 eV lower to count, and one with a carrier trapped elsewhere 0.5 eV. Charges that weren't tried can be lower, as the film itself can trap further carriers. A bond is any contact within 0.45 Å of the covalent radii's sum that no third atom bridges at over 80°. Formation energies have the Fermi level at the method's own valence edge, and exchange atoms with fcc Ag. They leave out what the glass itself gained, where undoing the defect shows a gain. If the Ag held all the change, its formal valence would be the charge. An atom's spin or share is that in its Voronoi cell.", "charges_tried": ["+3", "+2", "+1", "0", "−1"], "site": "4 of 6", "place_angstrom": [4.39, 2.48, 4.31], "the_host_cells_atoms_by_number_of_bonds_in_r2scan": {"O": {"3": 7, "4": 48, "5": 8}, "Y": {"5": 6, "6": 29, "7": 7}}, "structure_before_relaxing_made_from_the_r2scan_host": {"lattice_angstrom": [[11.594, -0.158, -0.03], [-0.158, 11.712, -0.091], [-0.03, -0.091, 11.628]], "positions_angstrom": {"O1": [4.39, 6.68, 3.9], "O2": [10.88, 5.79, 2.07], "O3": [1.93, 5.05, 7.48], "O4": [9.68, 0.1, 11.37], "O5": [0.72, 8.98, 9.62], "O6": [5.37, 1.79, 9.56], "O7": [0.29, 10.9, 3.52], "O8": [0.18, 8.76, 1.19], "O9": [7.73, 2.77, 11.01], "O10": [10.01, 2.57, 5.03], "O11": [1.14, 5.57, 4.32], "O12": [6.66, 1.87, 1.87], "O13": [0.48, 2.6, 2.66], "O14": [7.68, 0.02, 6.76], "O15": [8.54, 6.79, 9.41], "O16": [3.58, 3.66, 2.06], "O17": [2.38, 5.71, 10.26], "O18": [1.54, 11.53, 9.18], "O19": [6.56, 8.72, 9.88], "O20": [8.72, 8.84, 0.97], "O21": [1.76, 1.7, 5.58], "O22": [1.97, 10.77, 6.44], "O23": [4.76, 10.24, 6.23], "O24": [10.82, 11.15, 5.95], "O25": [6.28, 10.77, 0.53], "O26": [9.21, 3.2, 2.23], "O27": [9.63, 9.56, 9.36], "O28": [0.84, 0.33, 0.73], "O29": [6.23, 0.5, 4.26], "O30": [7.48, 0.05, 9.66], "O31": [5.68, 4.64, 11.5], "O32": [7.42, 6.74, 3.65], "O33": [5.56, 7.8, 0.81], "O34": [5.82, 6.02, 9.13], "O35": [4.19, 10.88, 9.27], "O36": [10.77, 8.25, 3.87], "O37": [3.43, 8.11, 9.63], "O38": [5.31, 9.52, 3.33], "O39": [3.22, 0.29, 3.03], "O40": [2.27, 8.83, 3.68], "O41": [8.28, 9.53, 3.79], "O42": [7.39, 3.72, 4.83], "O43": [11.19, 6.35, 10.61], "O44": [7.76, 6.03, 6.47], "O45": [10.81, 8.04, 6.69], "O46": [4.17, 4.03, 8.59], "O47": [10.67, 3.0, 10.52], "O48": [2.32, 2.97, 11.19], "O49": [10.62, 0.36, 8.65], "O50": [9.75, 0.49, 2.88], "O51": [7.94, 8.93, 6.53], "O52": [10.19, 5.5, 5.2], "O53": [8.29, 3.45, 8.44], "O54": [8.42, 5.64, 0.22], "O55": [2.51, 6.45, 1.53], "O56": [10.79, 5.18, 8.13], "O57": [5.07, 7.06, 6.66], "O58": [4.27, 4.22, 5.29], "O59": [1.73, 2.42, 8.47], "O60": [4.15, 0.89, 0.37], "O61": [2.11, 7.94, 6.68], "O62": [3.02, 9.3, 0.65], "O63": [4.23, 1.31, 7.05], "Y64": [3.68, 6.21, 8.37], "Y65": [5.33, 0.02, 2.38], "Y66": [9.11, 1.6, 9.6], "Y67": [3.55, 0.23, 5.35], "Y68": [3.92, 8.02, 2.21], "Y69": [0.77, 7.26, 2.89], "Y70": [1.0, 4.16, 9.49], "Y71": [9.22, 10.59, 7.34], "Y72": [4.72, 9.48, 10.86], "Y73": [3.13, 3.23, 6.86], "Y74": [3.54, 4.79, 0.21], "Y75": [6.14, 3.82, 9.36], "Y76": [6.92, 7.51, 7.88], "Y77": [3.85, 8.34, 5.41], "Y78": [7.03, 8.42, 2.4], "Y79": [6.1, 5.54, 5.08], "Y80": [0.47, 6.19, 6.41], "Y81": [2.49, 9.68, 8.36], "Y82": [11.37, 10.82, 10.29], "Y83": [10.52, 1.73, 1.11], "Y84": [9.99, 10.01, 2.58], "Y85": [6.73, 6.69, 10.93], "Y86": [9.45, 4.77, 9.9], "Y87": [1.67, 7.62, 11.09], "Y88": [0.85, 0.73, 7.45], "Y89": [3.23, 1.34, 9.87], "Y90": [10.04, 7.06, 0.66], "Y91": [11.47, 1.03, 4.34], "Y92": [8.06, 10.09, 10.83], "Y93": [10.78, 4.19, 3.5], "Y94": [8.01, 1.88, 3.8], "Y95": [0.48, 9.55, 5.36], "Y96": [1.67, 10.49, 1.93], "Y97": [2.44, 1.93, 1.51], "Y98": [6.29, 1.05, 11.37], "Y99": [8.94, 4.13, 6.38], "Y100": [6.71, 10.37, 5.14], "Y101": [7.39, 3.91, 1.21], "Y102": [3.11, 4.91, 3.69], "Y103": [10.52, 7.62, 8.84], "Y104": [9.03, 7.47, 5.1], "Y105": [5.82, 0.15, 8.03], "Ag106": [4.39, 2.48, 4.31]}}, "gap_in_hse06_ev": 5.15, "gap_in_r2scan_ev": 4.18, "levels": [{"charges": "+3/+2", "above_valence_edge_in_hse06_ev": 0.91, "below_conduction_edge_in_hse06_ev": 4.24, "above_valence_edge_in_r2scan_ev": 0.36}, {"charges": "+2/+1", "above_valence_edge_in_hse06_ev": 1.35, "below_conduction_edge_in_hse06_ev": 3.8, "above_valence_edge_in_r2scan_ev": 0.75}, {"charges": "+1/0", "above_valence_edge_in_hse06_ev": 4.17, "below_conduction_edge_in_hse06_ev": 0.98, "above_valence_edge_in_r2scan_ev": 3.32}, {"charges": "0/−1", "above_valence_edge_in_hse06_ev": 3.55, "below_conduction_edge_in_hse06_ev": 1.6, "above_valence_edge_in_r2scan_ev": 2.74}, {"charges": "+1/−1", "above_valence_edge_in_hse06_ev": 3.86, "below_conduction_edge_in_hse06_ev": 1.29, "above_valence_edge_in_r2scan_ev": 3.03}], "vertical_levels": [{"from_charge": "+3", "to_charge": "+2", "above_valence_edge_in_hse06_ev": 2.33, "below_conduction_edge_in_hse06_ev": 2.82}, {"from_charge": "+2", "to_charge": "+3", "above_valence_edge_in_hse06_ev": -0.4, "below_conduction_edge_in_hse06_ev": 5.55, "notes_on_hse06": ["Here it lies within the valence band."]}, {"from_charge": "+2", "to_charge": "+1", "above_valence_edge_in_hse06_ev": 2.7, "below_conduction_edge_in_hse06_ev": 2.45}, {"from_charge": "+1", "to_charge": "+2", "above_valence_edge_in_hse06_ev": 0.15, "below_conduction_edge_in_hse06_ev": 5.0}, {"from_charge": "0", "to_charge": "+1", "above_valence_edge_in_hse06_ev": 2.22, "below_conduction_edge_in_hse06_ev": 2.93}, {"from_charge": "0", "to_charge": "−1", "above_valence_edge_in_hse06_ev": 4.6, "below_conduction_edge_in_hse06_ev": 0.55}, {"from_charge": "−1", "to_charge": "0", "above_valence_edge_in_hse06_ev": 2.5, "below_conduction_edge_in_hse06_ev": 2.65}], "u_by_charge_in_hse06_ev": {"+2": 0.44, "+1": 2.82, "0": -0.62}, "states_in_hse06": [{"charge": "+3", "unpaired_electrons": 0, "carriers": "on or beside the defect", "lowest_of_the_charges_tried_at_fermi_levels": "below 0.91 eV", "formation_energy_in_r2scan_ev": -2.67, "correction_included_in_hse06_ev": 1.51, "bonds_of_the_added_Ag": "O at 1.99, O at 1.99, O at 2.02, O at 2.03 Å", "other_minima": [{"uncorrected_energy_over_this_in_hse06_ev": 0.38, "unpaired_electrons": 2, "carriers": "some trapped elsewhere in the film"}], "unpaired_electrons_tried_in_either_method": [0, 2], "starts": {"HSE06": 2, "r²SCAN": 16}, "largest_force_ev_per_angstrom": 0.031, "relaxed_positions_of_atoms_that_moved_over_0.15_angstrom": {"O6": [5.17, 1.8, 9.46], "O10": [9.88, 2.65, 4.96], "O12": [6.74, 1.76, 1.74], "O29": [6.34, 0.72, 4.28], "O32": [7.44, 6.92, 3.68], "O38": [5.34, 9.66, 3.27], "O41": [8.25, 9.79, 3.7], "O42": [6.87, 3.66, 4.03], "O46": [4.4, 4.14, 8.15], "O50": [9.87, 0.54, 2.79], "O56": [10.73, 5.07, 8.04], "O58": [4.42, 4.09, 5.18], "O59": [1.89, 2.33, 8.51], "O61": [2.23, 7.8, 6.85], "O63": [4.54, 1.47, 6.36], "Y67": [3.32, 0.06, 5.23], "Y78": [7.07, 8.56, 2.35], "Y79": [6.13, 5.72, 4.99], "Y83": [10.64, 1.76, 1.0], "Y89": [3.11, 1.16, 10.08], "Y94": [8.23, 1.83, 3.53], "Y99": [9.21, 4.23, 6.57], "Ag106": [5.55, 2.48, 4.94]}}, {"charge": "+2", "unpaired_electrons": 1, "carriers": "on or beside the defect", "lowest_of_the_charges_tried_at_fermi_levels": "above 0.91 eV and below 1.35 eV", "formation_energy_in_r2scan_ev": -2.31, "correction_included_in_hse06_ev": 0.83, "bonds_of_the_added_Ag": "O at 2.09, O at 2.12, O at 2.17, O at 2.22 Å", "atoms_with_most_spin": [{"atom": "Ag106", "spin": 0.44}, {"atom": "O42", "spin": 0.17, "from_the_added_atom_angstrom": 2.1, "bonds": "Ag at 2.09, Y at 2.33, Y at 2.36, Y at 2.41 Å"}, {"atom": "O58", "spin": 0.15, "from_the_added_atom_angstrom": 2.2, "bonds": "Y at 2.15, Ag at 2.17, Y at 2.30, Y at 2.34 Å"}, {"atom": "O63", "spin": 0.11, "from_the_added_atom_angstrom": 2.1, "bonds": "Ag at 2.12, Y at 2.15, Y at 2.28, Y at 2.31 Å"}], "unpaired_electrons_tried_in_either_method": [1], "starts": {"HSE06": 1, "r²SCAN": 12}, "largest_force_ev_per_angstrom": 0.028, "relaxed_positions_of_atoms_that_moved_over_0.15_angstrom": {"O6": [5.18, 1.81, 9.51], "O29": [6.41, 0.59, 4.24], "O46": [4.41, 4.14, 8.15], "O58": [4.36, 4.12, 5.18], "O59": [1.87, 2.35, 8.51], "O61": [2.2, 7.81, 6.84], "O63": [4.45, 1.37, 6.61], "Y67": [3.36, 0.08, 5.28], "Y89": [3.11, 1.19, 10.07], "Y94": [8.22, 1.85, 3.59], "Ag106": [5.71, 2.43, 5.28]}}, {"charge": "+1", "unpaired_electrons": 0, "carriers": "on or beside the defect", "lowest_of_the_charges_tried_at_fermi_levels": "above 1.35 eV and below 3.86 eV", "formation_energy_in_r2scan_ev": -1.55, "correction_included_in_hse06_ev": 0.32, "bonds_of_the_added_Ag": "O at 2.13, O at 2.14 Å", "other_minima": [{"uncorrected_energy_over_this_in_hse06_ev": 0.11, "unpaired_electrons": 0}], "unpaired_electrons_tried_in_either_method": [0, 2], "starts": {"HSE06": 2, "r²SCAN": 15}, "largest_force_ev_per_angstrom": 0.017, "relaxed_positions_of_atoms_that_moved_over_0.15_angstrom": {"O29": [6.47, 0.48, 4.15], "O46": [4.28, 4.1, 8.35], "O63": [4.41, 1.35, 6.78], "Y67": [3.42, 0.15, 5.32], "Y89": [3.14, 1.24, 10.02], "Y94": [8.16, 1.86, 3.63], "Ag106": [5.97, 2.43, 5.78]}}, {"charge": "0", "unpaired_electrons": 1, "carriers": "on or beside the defect", "formation_energy_in_r2scan_ev": 1.76, "bonds_of_the_added_Ag": "O at 2.35, Y at 3.08, Y at 3.15, Y at 3.43, Y at 3.54 Å", "atoms_with_most_spin": [{"atom": "Ag106", "spin": 0.45}], "other_minima": [{"uncorrected_energy_over_this_in_hse06_ev": 0.09, "unpaired_electrons": 1}], "unpaired_electrons_tried_in_either_method": [1], "starts": {"HSE06": 3, "r²SCAN": 21}, "largest_force_ev_per_angstrom": 0.02, "relaxed_positions_of_atoms_that_moved_over_0.15_angstrom": {"O10": [9.9, 2.68, 4.99], "O12": [6.73, 1.76, 1.76], "O26": [9.32, 3.19, 2.07], "O32": [7.43, 6.96, 3.64], "O42": [7.07, 3.97, 3.57], "O44": [7.76, 5.95, 6.34], "O63": [4.37, 1.35, 6.83], "Y78": [7.06, 8.57, 2.33], "Y79": [6.18, 5.52, 4.82], "Y89": [3.18, 1.26, 10.0], "Y94": [8.05, 1.95, 3.61], "Y99": [9.13, 4.23, 6.56], "Ag106": [6.17, 2.58, 5.98]}}, {"charge": "−1", "unpaired_electrons": 0, "carriers": "on or beside the defect", "lowest_of_the_charges_tried_at_fermi_levels": "above 3.86 eV", "formation_energy_in_r2scan_ev": 4.51, "correction_included_in_hse06_ev": -0.13, "bonds_of_the_added_Ag": "Y at 3.10, Y at 3.10, Y at 3.14, Y at 3.20 Å", "unpaired_electrons_tried_in_either_method": [0], "starts": {"HSE06": 1, "r²SCAN": 22}, "largest_force_ev_per_angstrom": 0.053, "relaxed_positions_of_atoms_that_moved_over_0.15_angstrom": {"O10": [9.9, 2.68, 4.99], "O12": [6.72, 1.74, 1.76], "O14": [7.63, -0.14, 6.82], "O26": [9.31, 3.19, 2.09], "O32": [7.43, 6.93, 3.66], "O42": [7.01, 3.99, 3.49], "O53": [8.51, 3.49, 8.57], "Y75": [6.16, 3.73, 9.23], "Y79": [6.16, 5.44, 4.85], "Y86": [9.49, 4.75, 10.06], "Y94": [7.98, 1.99, 3.67], "Y99": [9.07, 4.2, 6.57], "Ag106": [6.36, 2.66, 6.22]}}]}